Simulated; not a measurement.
{"formula": "Sc4Ni2RhIn", "space_group": "R-3m", "property": "electric field gradients and quadrupole couplings", "method": {"name": "r²SCAN", "program": "our DFT code", "known_error": "In our tests on 74 crystals, none a known magnet or with a U, 83 quadrupole couplings lay typically 10% from the measured ones, but small ones can be far off, and in four salts with nearly degenerate d orbitals Fe's Mössbauer splittings were mostly 1.6 to 3 times too large."}, "notes": ["The gradients are for atoms at rest. Vzz is the tensor's principal value of largest size. A coupling is the size of eQVzz/h, for the isotope's tabulated quadrupole moment Q (Stone, IAEA, INDC(NDS)-0833, 2021). A site's number counts its element's sites in the structure's order.", "Spin–orbit coupling is left out, which can move the gradients at and beside In. In our tests it moved some heavy elements' by next to nothing, and Bi's in Bi₂Se₃ by over half.", "The gradient at Ni is less sure than the known error says. In our repeats of gradients over 0.3 × 10²¹ V/m² that passed our other checks, our DFT code's and VASP's sizes differed by over a quarter at 17 of 48 sites of Ni and 12 of 44 of Ir, against 4% of all others.", "The gradients are those of the magnetic state, whose order, uneven filling of the orbitals or slight distortion can give a site a gradient or an asymmetry that the structure's symmetry forbids. Where it makes a site's atoms differ, the largest is given. An NQR line leaves out the hyperfine field of that order, which would split it."], "caution": "Some of these results are doubtful; see the notes after them.", "values": {"sites": {"Sc1": {"Vzz_1e21_V_per_m2": -0.62, "asymmetry": 0.0, "isotope": "45Sc", "quadrupole_coupling_size_MHz": 3.28, "highest_NQR_line_MHz": 0.702}, "Sc2": {"Vzz_1e21_V_per_m2": 0.66, "asymmetry": 0.0, "isotope": "45Sc", "quadrupole_coupling_size_MHz": 3.53, "highest_NQR_line_MHz": 0.757}, "Ni": {"Vzz_1e21_V_per_m2": -0.1, "asymmetry": 0.0, "isotope": "61Ni", "quadrupole_coupling_size_MHz": 0.405, "highest_NQR_line_MHz": 0.202}, "Rh": {"Vzz_1e21_V_per_m2": 3.94, "asymmetry": 0.0}, "In": {"Vzz_1e21_V_per_m2": -3.1, "asymmetry": 0.0, "Vzz_axis": "along c (towards a neighbouring Sc)", "isotope": "115In", "quadrupole_coupling_size_MHz": 57.9, "highest_NQR_line_MHz": 9.65}}}, "structure": {"cell": {"a": 4.631, "c": 22.764}, "sites": [["Sc", "6c", 0, 0, 0.1165], ["Sc", "6c", 0, 0, 0.369], ["Ni", "6c", 0, 0, 0.2471], ["Rh", "3a", 0, 0, 0], ["In", "3b", 0, 0, 0.5]], "relaxed_in": "r²SCAN", "starting_structure": "a calculated one from the Alexandria database"}, "ground_state": {"method": "r²SCAN", "program": "our DFT code", "energy_above_hull_meV_per_atom": 75, "magnetic_order": "antiferromagnetic"}, "notes_on_the_results": {"notes": ["By Löwdin's projections, In's p orbital along the axis of Vzz holds 1.04 electrons, and the two across it 1.00 each on average. These counts move charge from anions to cations, so they compare only between sites with like neighbours, and to about 0.03 electron. In our tests an imbalance of under 0.2 electron followed the gradient poorly.", "At Sc1, Sc2, Ni and Rh, a coarser mesh of k-points may change the gradient by up to a quarter, or by 0.04 × 10²¹ V/m² where it is small.", "The remaining notes are on the crystal's structure and ground state.", "Only some starts reach its moments, and DFT often gives such a metal moments that the real one lacks, so this one's may not be real."]}, "run_times": {"this_property": ["Our DFT code, r²SCAN single point with electric field gradients, 2 runs (8 atoms, spin-polarised): 56 s (1,372 k-points) and 61 s (2,916 k-points) on 16 vCPUs (AMD EPYC).", "Our DFT code, r²SCAN single point (8 atoms, 784 k-points, spin-polarised): 67 s on 16 vCPUs (AMD EPYC).", "Together these used 49 vCPU-minutes."]}}